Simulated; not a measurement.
{"formula": "ScInS3", "space_group": "Cmc2_1", "property": "quasiparticle band gap", "method": {"name": "G₀W₀ from r²SCAN, without phonons or spin–orbit coupling, but for the values that name the coupling", "program": "dft", "known_error": "In our tests on 16 semiconductors with heavy atoms, none an oxide, G₀W₀ from r²SCAN missed the measured band gap by 0.2 eV on average without spin–orbit coupling, and by 0.13 with it."}, "notes": ["For the gap with spin–orbit coupling, each band edge is moved as the coupling moves it in r²SCAN.", "Excitons absorb light below this gap: by some tens of meV in a covalent semiconductor, by up to several tenths of an eV in an oxide, and by 1 to 4 eV where molecular ions or separate groups, such as NO₂⁻ or VO₄³⁻, hold them.", "The DFT code gives the quasiparticle levels, and our own scripts extrapolate them in plane waves and k-points and interpolate them onto a denser mesh of k-points.", "Coordinates of k are in the reciprocal axes of the conventional cell."], "structure": {"cell": {"a": 3.87, "b": 19.009, "c": 6.332}, "sites": [["Sc", "4a", 0, 0.1698, 0], ["In", "4a", 0, 0.3897, 0.0615], ["S", "4a", 0, 0.0602, 0.7466], ["S", "4a", 0, 0.2738, 0.2669], ["S", "4a", 0, 0.3924, 0.682]], "relaxed_in": "r²SCAN+rVV10", "starting_structure": "a calculated one from the Alexandria database"}, "values": {"band_gap_eV": 3.17, "gap_type": "indirect", "valence_top_at": "Γ", "conduction_bottom_at": "zone-boundary point k = (0, 1, 0)", "least_direct_gap_eV": 3.28, "least_direct_gap_at": "Γ", "numerical_error_eV": 0.05, "quasiparticle_weight_at_valence_top": 0.76, "quasiparticle_weight_at_conduction_bottom": 0.76, "gap_between_the_same_states_in_r²SCAN_eV": 1.99, "gap_between_the_same_states_with_bare_exchange_eV": 10.0, "band_gap_with_spin_orbit_eV": 3.17, "least_direct_gap_with_spin_orbit_eV": 3.28}, "ground_state": {"method": "r²SCAN+rVV10", "program": "dft", "energy_above_hull_meV_per_atom": 52, "band_gap_eV": 1.98, "magnetic_order": "none"}, "notes_on_the_results": {"notes": ["G₀W₀ starts from r²SCAN without rVV10, whose gap on this structure is 1.99 eV.", "On 36 k-points, with the screening and the empty bands cut off at 100 eV, G₀W₀'s gap is an unconverged 3.14 eV. Extrapolating the mesh, from 15 and 36 points, changes that by 0.00 eV. Extrapolating the basis, by runs with harder PAW files and cutoffs of up to 260 eV on a coarser mesh, and by a remainder that is fitted to higher cutoffs in small cells, changes it by +0.03 eV. The numerical error is about ±0.05 eV, mostly from the basis.", "Spin–orbit coupling changes r²SCAN's gap by under 0.02 eV."]}, "run_times": {"this_property": ["G₀W₀@r²SCAN quasiparticle energies with their ground state, 4 runs (10 atoms): from 17 s (2×2×2 k-mesh, 571 bands, 100 eV screening cutoff) to 73 s (2×2×2 k-mesh, 1,171 bands, 165 eV screening cutoff) on 4 vCPUs (AMD EPYC), summing to 2.7 min.", "G₀W₀@r²SCAN quasiparticle energies with their ground state, 2 runs (10 atoms): 26 s (36 k-points, 571 bands, 100 eV screening cutoff) and 85 s (2×2×2 k-mesh, 2,267 bands, 260 eV screening cutoff) on 16 vCPUs (AMD EPYC).", "r²SCAN+rVV10 single point with band energies (10 atoms, 36 k-points, bands at 13 k-points): 10 s on 4 vCPUs (AMD EPYC).", "r²SCAN single point, 2 runs (10 atoms): 6 s (36 k-points) and 12 s (200 k-points) on 4 vCPUs (AMD EPYC).", "r²SCAN single point with band energies, 2 runs (10 atoms, 36 k-points): 6 s (bands at 14 k-points) and 23 s (bands at 62 k-points) on 4 vCPUs (AMD EPYC).", "r²SCAN+SOC single point with band energies (10 atoms, 36 k-points, with a search for the band edges over many further k-points): 10 s on 16 vCPUs (AMD EPYC).", "Together these used 47 vCPU-minutes."]}}